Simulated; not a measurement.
{"formula": "AgAu3Zn2", "space_group": "Cmmm", "property": "surface energy and work function", "of": {"face": "(0 1 0)", "terminations": ["Zn, with Au at 0.30 Å beneath it as cut", "AgAu, with Zn at 2.17 Å beneath it as cut"]}, "method": {"name": "r²SCAN on a slab", "program": "dft", "known_error": "In our r²SCAN tests, work functions were 0.2 eV too low on average and up to 0.7 (37 faces of 16 crystals), and five elements' mean surface energies within 21% of measurement; compounds' are untested."}, "notes": ["The surface stress is rough: in our test on one face of a metal, it went from 0.8 to 1.9 N/m with the mesh and the thickness.", "The cut breaks 14.1 Ag–Au (2.92 Å), 14.1 Ag–Zn (3.17 Å) and 14.1 Au–Zn (2.66 Å) bonds per nm², for the two new faces together.", "The slab's two sides differ, so its energy and stress are their means, and any pair of numbers is in the order of the terminations.", "The slab is bare and stoichiometric. A learned potential (PET-OMat) chose its cut and starting positions, from which r²SCAN relaxed it, with its middle held. A reconstruction may have been missed, and no other thickness was tried.", "The values leave out spin–orbit coupling."], "caution": "Some of these results are doubtful; see the notes after them.", "values": {"mean_surface_energy_J_per_m2": 0.93, "work_function_eV": [4.78, 4.75], "mean_tensile_surface_stress_averaged_over_directions_N_per_m": 2.4, "outer_atoms_move_out_from_slab_middle_A": [{"Zn": -0.02}, {"Ag": 0.01, "Au": -0.05}]}, "structure": {"cell": {"a": 4.61, "b": 13.73, "c": 3.087}, "sites": [["Ag", "2a", 0, 0, 0], ["Au", "2c", 0.5, 0, 0.5], ["Au", "4j", 0, 0.1803, 0.5], ["Zn", "4i", 0, 0.3418, 0]], "relaxed_in": "r²SCAN", "starting_structure": "a calculated one from the Alexandria database", "slab": {"atoms": 12, "thickness_A": 13.7, "surface_cell": {"a": 3.09, "b": 4.61, "gamma": 90.0}}}, "ground_state": {"method": "r²SCAN", "program": "dft", "energy_above_hull_meV_per_atom": 19, "magnetic_order": "none"}, "notes_on_the_results": {"notes": ["Relaxed in a learned potential, the crystal itself gains a little by distorting, which may have lowered this surface energy by up to 0.05 J/m².", "Another cut of this face gives 0.96 J/m²."]}, "run_times": {"this_property": ["The learned potential PET-OMat, first guess at the structure, which DFT may not use (6 atoms): 11 s on 4 vCPUs (Intel Xeon).", "The learned potential PET-OMat, screening and relaxations of candidate slabs, 3 runs (at most 112 atoms): from 35 s (1 face) to 3.5 min (13 faces) on 16 vCPUs (Intel Xeon), summing to 4.8 min.", "r²SCAN relaxation in a fixed cell, 5 runs (cell with vacuum, 4 steps): from 11 s (12 atoms, 96 k-points) to 60 s (48 atoms, 36 k-points) on 16 vCPUs (AMD EPYC), summing to 2.5 min.", "r²SCAN single point, 7 runs: from 13 s (6 atoms, 2,088 k-points) to 95 s (48 atoms, 72 k-points, cell with vacuum) on 16 vCPUs, summing to 4.1 min.", "r²SCAN single point, 2 runs (12 atoms, 216 k-points, cell with vacuum): 66 to 80 s each on 4 vCPUs (Intel Xeon).", "Together these used 3.2 vCPU-hours.", "These runs were for 5 cuts of its faces together."]}}